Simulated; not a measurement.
{"formula": "Ti4C3N", "space_group": "R-3m", "property": "relaxed structure and formation energy", "method": {"name": "r²SCAN", "program": "dft", "known_error": "On alloys and other crystals with few anions or none in our tests, it missed measured formation enthalpies by 0.05 eV per atom and volumes by 1.5% on average. Its competing phases and elements may have used any of our builds. Put on one zero, their energies agreed within 0.13 meV per atom in nine of ten, but about one magnetic run in fifty ended in another state."}, "notes": ["A learned potential took the relaxation's first steps, and DFT finished it. No distortion of lower symmetry was looked for, except any that an order of spins or orbitals brings, so the crystal may be unstable against one.", "The hull is built from a list of measured and predicted phases of these elements, in the same method. Most of those were relaxed by a learned potential and then loosely by DFT, which in a few left the potential's cell as it was.", "In our tests the cohesive energies of 22 transition metals missed by 0.4 eV per atom on average, and a compound carries its elements' errors in proportion.", "The states at the Fermi level are averaged over about 0.1 eV.", "A label such as Ti1 counts that element's sites, in the structure's order.", "The formation energy is relative to ω-Ti (lower in r²SCAN than its usual form), graphite and N₂ molecules.", "Our list of phases has no other structure of this formula, so none was compared.", "The relaxed crystal is itself among the listed phases, one from the Materials Project."], "structure": {"cell": {"a": 3.044, "c": 29.805}, "sites": [["Ti", "6c", 0, 0, 0.1241], ["Ti", "6c", 0, 0, 0.3746], ["C", "3a", 0, 0, 0], ["C", "6c", 0, 0, 0.2487], ["N", "3b", 0, 0, 0.5]], "relaxed_in": "r²SCAN", "before_relaxation": {"source": "a calculated one from the Materials Project", "space_group": "R-3m", "cell": {"a": 3.047, "c": 29.855}, "sites": [["Ti", "6c", 0, 0, 0.1241], ["Ti", "6c", 0, 0, 0.3746], ["C", "3a", 0, 0, 0], ["C", "6c", 0, 0, 0.2487], ["N", "3b", 0, 0, 0.5]]}}, "values": {"formation_energy_eV_per_atom": -1.249, "energy_above_hull_meV_per_atom": 6, "cohesive_energy_eV_per_atom": 7.04, "band_gap_eV": 0.0, "states_at_fermi_level_per_eV_per_atom": 0.18, "unenhanced_sommerfeld_coefficient_mJ_per_K2_per_mol_of_atoms": 0.42, "density_g_per_cm3": 5.03, "volume_Å3_per_atom": 9.97, "magnetic_order": "none", "dimensions_of_bonding": 3, "is_polar": false, "nearest_neighbours_Å": {"Ti–C": 2.12, "Ti–N": 2.17}, "neighbours": {"Ti1": "3 C at 2.12 Å, 3 N at 2.17 Å and 12 Ti (3 at 3.03, 6 at 3.04 and 3 at 3.08 Å) [TiC₃N₃ octahedron]", "Ti2": "6 C (3 at 2.15 and 3 at 2.18 Å) and 12 Ti (3 at 3.02, 3 at 3.03 and 6 at 3.04 Å) [TiC₆ octahedron]", "C1": "6 Ti at 2.15 Å", "C2": "6 Ti (3 at 2.12 and 3 at 2.18 Å)", "N": "6 Ti at 2.17 Å"}, "lowest_mixture_of_other_formulas": [{"formula": "Ti5C4N", "space_group": "Immm", "share_of_atoms": 0.625, "formation_energy_eV_per_atom": -1.203, "structure_is_from": "Alexandria"}, {"formula": "Ti3C2N", "space_group": "Immm", "share_of_atoms": 0.375, "formation_energy_eV_per_atom": -1.342, "structure_is_from": "Alexandria"}], "energy_above_that_mixture_meV_per_atom": 6}, "notes_on_the_results": {"notes": ["Through its 3 C and 3 N, Ti1 shares edges with 12 Ti, and corners with 6 Ti (Ti–C/N–Ti 178 to 180°). Through its 6 C, Ti2 shares edges with 12 Ti, and corners with 6 Ti (Ti–C–Ti 178 to 180°).", "No lower state came from starting with parallel spins."]}, "run_times": {"relaxation_and_ground_state": ["The learned potential PET-MAD, first guess at the structure, which DFT may not use (8 atoms): 9 s on 4 vCPUs (Intel Xeon).", "r²SCAN single point, 5 runs (8 atoms): from 4 s (432 k-points, light settings) to 8 s (1,024 k-points) on 4 vCPUs (AMD EPYC), summing to 34 s.", "r²SCAN relaxation (8 atoms, 432 k-points, 6 steps): 12 s on 4 vCPUs (AMD EPYC).", "r²SCAN single point with band energies (8 atoms, 675 k-points, bands at 315 k-points): 6 s on 16 vCPUs (AMD EPYC).", "Together these used 5.3 vCPU-minutes."]}}